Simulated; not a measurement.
{"formula": "SrCaLa2Rh", "space_group": "P4/mmm", "property": "plasma frequency and Fermi velocity", "method": {"name": "r²SCAN", "program": "The DFT code and BoltzTraP2 26.3.1", "known_error": "In our tests on 28 metals, its plasma frequencies missed the measured ones by 13% in the median and were mostly too high, most of all in the magnets Fe and FeSn, at 1.7 and 2.6 times the measured."}, "notes": ["BoltzTraP2 interpolated the bands from 273 irreducible k-points. The sums over the Fermi surface are at 300 K, without spin–orbit coupling. The plasma frequency is Drude's, unscreened. All electrons are taken to have one mean free path λ, which isn't calculated. Correlations that make electrons heavier are left out."], "structure": {"cell": {"a": 5.618, "c": 6.012}, "sites": [["Sr", "1a", 0, 0, 0], ["Ca", "1c", 0.5, 0.5, 0], ["La", "2e", 0, 0.5, 0.5], ["Rh", "1d", 0.5, 0.5, 0.5]], "relaxed_in": "r²SCAN", "starting_structure": "a calculated one from the Alexandria database"}, "values": {"plasma_frequency_eV": 2.53, "rms_fermi_velocity_1e5_m_per_s": 3.6, "resistivity_times_mean_free_path_1e-16_ohm_m2": 29.9, "lowest_plasma_frequency_eV": 2.19, "highest_plasma_frequency_eV": 2.68, "resistivity_times_mean_free_path_along_best_axis_1e-16_ohm_m2": 26.9, "resistivity_times_mean_free_path_along_worst_axis_1e-16_ohm_m2": 38.6}, "ground_state": {"method": "r²SCAN", "program": "dft", "energy_above_hull_meV_per_atom": 50, "magnetic_order": "none"}, "notes_on_the_results": {"notes": ["The plasma frequency is 2.68 eV in the ab plane and 2.19 along c, with a root mean square of 2.53. On their own k-mesh, these sums have 0.72 states per eV and atom at the Fermi level.", "The resistivity times λ is 26.9 × 10⁻¹⁶ Ω m² in the ab plane and 38.6 along c, with a harmonic mean of 29.9."]}, "run_times": {"this_property": ["r²SCAN single point with band energies, 2 runs (5 atoms, 250 k-points): 13 s (bands at 48 k-points) and 14 s (bands at 120 k-points) on 4 vCPUs (AMD EPYC).", "r²SCAN single point with band energies, 3 runs (5 atoms, 250 k-points): from 10 s (bands at 273 k-points) to 11 s (bands at 320 k-points) on 16 vCPUs (AMD EPYC), summing to 32 s.", "BoltzTraP2, band interpolation and Boltzmann transport, 3 runs (5 atoms, 6 bands): from 3 s (48 irreducible k-points) to 4 s (273 irreducible k-points) on 4 vCPUs (AMD EPYC), summing to 11 s.", "Together these used 11 vCPU-minutes."]}}